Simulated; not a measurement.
{"formula": "MgCrF6", "space_group": "R-3", "property": "relaxed structure and formation energy", "method": {"name": "r²SCAN+U (U = 1 eV on Cr)", "program": "dft", "known_error": "On oxides and halides with a U in our tests, it missed measured formation enthalpies by 0.03 eV per atom and volumes by 1% on average. Its competing phases and elements may have used any of our builds. Put on one zero, their energies agreed within 0.13 meV per atom in nine of ten, but about one magnetic run in fifty ended in another state."}, "notes": ["A learned potential took the relaxation's first steps, and DFT finished it. No distortion of lower symmetry was looked for, except any that an order of spins or orbitals brings, so the crystal may be unstable against one.", "The hull is built from a list of measured and predicted phases of these elements, in the same method. Most of those were relaxed by a learned potential and then loosely by DFT, which in a few left the potential's cell as it was.", "The energies of the metals with a U, and of O₂, F₂ and Cl₂, each have a shift that is fitted to measured formation enthalpies.", "In our tests on fluorides of Cr and Co, the method favoured the metal's higher valence by about 0.2 eV per metal atom, which bears on the energy above the hull.", "The formation energy is relative to hcp Mg, Cr's fitted energy and F₂'s fitted energy.", "In our tests on five chlorides and bromides, the gap in r²SCAN with a U was up to 1.5 eV too narrow. We have tested no fluoride, whose gap may be several eV too narrow.", "r²SCAN+U can choose the wrong magnetic order, or give one to a crystal that really has none."], "caution": "Some of these results are doubtful; see the notes after them.", "values": {"formation_energy_eV_per_atom": -3.114, "energy_above_hull_meV_per_atom": 0, "band_gap_eV": 1.04, "gap_is_direct": false, "least_direct_gap_eV": 1.21, "density_g_per_cm3": 3.29, "volume_Å3_per_atom": 12.0, "magnetic_order": "ferromagnetic", "kind_of_order_is_decided_in_this_method": true, "net_moment_μB_per_formula_unit": 2.0, "dimensions_of_bonding": 3, "is_polar": false, "nearest_neighbours_Å": {"Cr–F": 1.83, "Mg–F": 1.98}, "neighbours": {"Mg": "6 F at 1.98 Å [MgF₆ octahedron]", "Cr": "6 F at 1.83 Å [CrF₆ octahedron]", "F": "1 Cr at 1.83 Å and 1 Mg at 1.98 Å"}, "shortest_distances_of_other_pairs_Å": {"Mg–Cr": 3.64}, "lowest_mixture_of_other_formulas": [{"formula": "CrF4", "space_group": "C2/c", "share_of_atoms": 0.625, "formation_energy_eV_per_atom": -2.607, "structure_is_from": "the Materials Project"}, {"formula": "MgF2", "space_group": "P4_2/mnm", "share_of_atoms": 0.375, "formation_energy_eV_per_atom": -3.849, "structure_is_from": "the Materials Project"}], "energy_above_that_mixture_meV_per_atom": -41}, "measured": ["Measured at an unlisted temperature: a = 5.091 Å and c = 13.143 Å (Siebert and Hoppe, Zeitschrift für anorganische und allgemeine Chemie 391, 126, 1972; COD 1525281). The relaxed volume is 2.4% smaller. In the measured cell, the relaxed fractional coordinates put every atom within 0.06 Å of its measured place.", "Measured: volume 12.29 Å³/atom (diffraction)."], "structure": {"cell": {"a": 5.019, "c": 13.201}, "sites": [["Mg", "3a", 0, 0, 0], ["Cr", "3b", 0, 0, 0.5], ["F", "18f", 0.0164, 0.3967, 0.2468]], "relaxed_in": "r²SCAN+U (U = 1 eV on Cr)", "before_relaxation": {"source": "a measured one from the Crystallography Open Database", "space_group": "R-3", "cell": {"a": 5.091, "c": 13.143}, "sites": [["Mg", "3a", 0, 0, 0], ["Cr", "3b", 0, 0, 0.5], ["F", "18f", 0.0083, 0.4017, 0.2467]]}}, "notes_on_the_results": {"notes": ["Through its 6 F, Mg shares corners with 6 Cr. Through its 6 F, Cr shares corners with 6 Mg.", "Learned potentials relaxed some other structures of this formula and put them higher, and DFT didn't calculate them. The nearest are in space groups P1 and R3, and are estimated to lie about 100 and 105 meV per atom higher.", "The relaxed crystal is itself among the listed phases, one from the Materials Project, and the Materials Project or the COD lists a sample in its space group.", "Occupations of the d shells' natural orbitals, out of 1 for each spin, with U = 1 eV on Cr: Cr, majority 0.96 × 2, 0.32 × 2, 0.28 and minority 0.28 × 2, 0.19, 0.14 × 2.", "The electrons with a U may settle in several states, and this is the lowest that a search found in this cell.", "The band gap is indirect, from a point near k = (0, 0.58, 0.42) to Γ. Both edges of the gap belong to the majority spin. The least direct gap within one spin lies at the zone-boundary point k = (0.5, 0, 0.5). Here k is in the reciprocal axes of the conventional cell."]}, "run_times": {"relaxation_and_ground_state": ["r²SCAN+U single point, 9 runs (spin-polarised): from 4 s (8 atoms, 98 k-points) to 25 s (8 atoms, 432 k-points) on 4 vCPUs, summing to 68 s.", "r²SCAN+U single point, 5 runs (spin-polarised): from 6 s (16 atoms, 64 k-points, light settings) to 40 s (32 atoms, 128 k-points) on 16 vCPUs, summing to 88 s.", "r²SCAN+U search for the lowest filling of the orbitals, 2 runs (8 atoms, 3×3×3 k-mesh, spin-polarised, light settings): 4 to 11 s each on 4 vCPUs.", "r²SCAN+U relaxation (8 atoms, 98 k-points, spin-polarised, 7 steps): 18 s on 4 vCPUs (Intel Xeon Platinum 8375C).", "r²SCAN+U single point (8 atoms, 98 k-points, light settings): 4 s on 4 vCPUs (AMD EPYC).", "r²SCAN+U single point with band energies, 2 runs (8 atoms, 8×8×8 k-mesh, spin-polarised): 8 s (bands at 26 k-points) and 34 s (bands at 90 k-points) on 4 vCPUs.", "Together these used 33 vCPU-minutes."]}}